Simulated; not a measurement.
{"formula": "RbUO2(NO3)3", "space_group": "R-3c", "property": "pair of antisites", "of": {"defect": "Rb and U on each other's sites", "charge": 0}, "method": {"name": "r²SCAN supercell, relaxed in a fixed cell", "program": "dft", "known_error": "It wasn't checked against measurement; in our tests larger cells changed it by up to 0.52 eV, and may change it by more where the two atoms aren't neighbours or leave their sites."}, "notes": ["Two nearby atoms of unlike elements, from among Rb and U, were exchanged in a supercell of 128 atoms that repeats every 12.6 Å, and all atoms were relaxed in the fixed cell.", "Only the neutral defect was calculated, though in a crystal with a gap a charged one may cost less.", "The values leave out spin–orbit coupling.", "The remaining notes are on the crystal's structure and ground state.", "Where empty 5f levels set the gap, that in r²SCAN can be far narrower than a hybrid functional's, and we haven't tested it against measurement.", "With spin–orbit coupling a gap in r²SCAN is usually too narrow, so it needn't be nearer the real one than the gap without."], "caution": "Some of these results are doubtful; see the notes after them.", "values": {"energy_to_exchange_two_nearby_atoms_eV": 8.57}, "structure": {"cell": {"a": 9.425, "c": 18.851}, "sites": [["Rb", "6b", 0, 0, 0], ["U", "6a", 0, 0, 0.25], ["N", "18e", 0.3096, 0, 0.25], ["O", "12c", 0, 0, 0.1563], ["O", "18e", 0.4381, 0, 0.25], ["O", "36f", 0.0302, 0.4951, 0.911]], "relaxed_in": "r²SCAN", "starting_structure": "a measured one from the Crystallography Open Database"}, "ground_state": {"method": "r²SCAN", "program": "dft", "energy_above_hull_meV_per_atom": 0, "magnetic_order": "none"}, "notes_on_the_results": {"notes": ["Those differ slightly, which adds to the error of any difference between the runs, and can by itself fail a check.", "The pair is Rb–U (4.71 Å), whose exchange takes 8.57 eV.", "The mean distance to the atoms that were nearest to each site goes from 3.13 to 2.43 Å with U on Rb's site (8 O, which end at 1.78 to 2.63 Å) and from 1.77 to 2.80 Å with Rb on U's site (2 O). Those atoms are each site's nearest before the swap, and needn't be so afterwards. The distances that shorten by 0.4 Å or more, to under 3.6 Å, are 1 O–U from 2.95 to 1.78 Å, 1 O–U from 2.95 to 2.02 Å, 6 O–Rb from 3.31 to 2.83 Å, 6 O–U from 3.20 to 2.60 Å, 6 O–O from 3.12 to 2.62 Å, 3 O–O from 3.14 to 2.70 Å and 39 more, which may include new bonds. In all, 12 O move by 0.6 to 1.5 Å.", "The exchanged atoms' moments: U +0.7 μB, against +0.0 on its own site. Each is counted in a sphere whose size follows the atom's shortest bond, so part of a change can come from that. It has a net moment of 2.00 μB. The crystal's gap in r²SCAN is 3.05 eV, and the swap leaves 11.0 electrons in it, about 0.3 eV above the valence band, and 12.0 electrons in it, about 0.7 eV above the valence band, and 8.0 electrons in it, about 2.1 eV above the valence band (from 1.8 to 2.3 eV in this cell), and 2.0 empty states in it, about 2.6 eV above the valence band. Further empty levels lie down to about 0.2 eV under the conduction band, and further filled levels lie up to about 0.2 eV above the valence band.", "A learned potential (PET-OMat) finds the crystal itself ready to distort, which may be its own error, so DFT started from the undistorted crystal. Other minima weren't looked for, and one may be lower."]}, "run_times": {"this_property": ["The learned potential PET-OMat, relaxations of a supercell with an antisite pair (128 atoms, 1 defect position): 3.7 min on 16 vCPUs (AMD EPYC).", "r²SCAN relaxation in a fixed cell (128 atoms, 4 k-points, 30 steps): 76 min on 16 vCPUs (AMD EPYC).", "r²SCAN single point, 2 runs (128 atoms, 4 k-points, spin-polarised): 2.4 to 2.9 min each on 16 vCPUs (AMD EPYC).", "r²SCAN relaxation in a fixed cell, 2 runs (128 atoms, 4 k-points): 76 s (8 steps) and 2.8 min (spin-polarised, 11 steps) on 16 vCPUs (AMD EPYC).", "r²SCAN single point (32 atoms, 16 k-points): 12 s on 4 vCPUs (AMD EPYC).", "r²SCAN single point, 2 runs: 8 s (32 atoms, 108 k-points) and 3.0 min (128 atoms, 3×3×3 k-mesh, spin-polarised) on 16 vCPUs (AMD EPYC).", "Together these used 25 vCPU-hours.", "Its runs, timed or not, include those on the perfect crystal."]}}